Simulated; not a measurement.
{"formula": "TlCuAsO4", "space_group": "C2/c", "property": "orbital make-up of the electronic states", "method": {"name": "r²SCAN+U (U = 3 eV on Cu), with Löwdin's projections of the states", "program": "our DFT code", "known_error": "In our tests on eleven compounds of Cr to Ni, VASP's U, which acts on other orbitals than our DFT code's, gave the d states 1 to 9 points more of the valence edge, in one made the lowest empty state another band's, and moved the d states' centre up by up to 0.4 eV and the anion's p down by up to 0.6 in the five where those were compared, while another choice of orbitals often changes a share by 10 to 60% of itself."}, "notes": ["Our DFT code projects the states on free atoms' orbitals, made orthogonal by Löwdin's method, and our own script averages over energy, so counts and shares are approximate.", "A shell's centre is the mean energy of the middle 80% of its filled states, over all its element's atoms, and its marks are the means around their 10% and 90% points. Its count includes its share of the bonds, so a formally empty shell has one too.", "What a shell has below the lowest energy that is counted, as in the 2s bands of N, O and F, is left out, so its count can be short.", "Energies are from the valence-band top, and states are counted down to −12 eV, or −17 for Tl 6s and As 4s. A shell may have gaps between its marks, so its centre is a mean and needn't be a level. Weight in a distant band can pull a mark far out, and the centre too.", "The U lowers the filled states of the shell that it acts on and raises the empty ones, so these figures depend on its size.", "The shares of the highest filled and the lowest empty state are means over any states that are degenerate with them. Those within 0.3 eV can differ, since a flatter band nearby can outweigh that state.", "The rest of the states lies in shells that aren't named, such as most elements' outer s, or in no orbital, as between the atoms. Most metals' empty p shells aren't projected on, so their neighbours' counts and shares take in part of that weight.", "These states are calculated without spin–orbit coupling, which would split Tl 6p.", "The remaining notes are on the crystal's structure and ground state.", "In our tests on ten oxides and oxychlorides of divalent Cu, the gap in r²SCAN with a U missed measured ones by 0.4 eV on average, and was from 1.0 too narrow to 0.4 too wide.", "r²SCAN+U can choose the wrong magnetic order, or give one to a crystal that really has none.", "Where Cu is beyond divalent, the gap and the moments can be false: r²SCAN with a U gave both to LaCuO₃, whose films are paramagnetic metals (Wang et al., arXiv:2504.07369, 2025)."], "caution": "The crystal's structure or ground state is in some doubt; see the notes after the results.", "structure": {"cell": {"a": 6.904, "b": 7.129, "c": 18.314, "beta": 92.97}, "sites": [["Tl", "8f", -0.0005, 0.2027, 0.0622], ["Cu", "8f", 0.249, 0.0776, 0.7496], ["As", "8f", 0.0239, 0.3274, 0.8545], ["O", "8f", 0.1064, 0.128, 0.6592], ["O", "8f", 0.1065, 0.4723, 0.1602], ["O", "8f", 0.1315, 0.3331, 0.9376], ["O", "8f", 0.1965, 0.3274, 0.7885]], "relaxed_in": "r²SCAN+U (U = 3 eV on Cu)", "starting_structure": "a calculated one from the Materials Project"}, "values": {"filled_shells": {"Tl 6s": {"electrons_per_atom": 1.8, "centre_eV": -2.55, "lower_mark_eV": -4.9, "upper_mark_eV": -0.2}, "Tl 6p": {"electrons_per_atom": 0.6, "centre_eV": -2.46, "lower_mark_eV": -5.3, "upper_mark_eV": -0.5}, "Cu 3d": {"electrons_per_atom": 9.2, "centre_eV": -3.68, "lower_mark_eV": -5.9, "upper_mark_eV": -1.9}, "As 4s": {"electrons_per_atom": 0.5, "centre_eV": -8.91, "lower_mark_eV": -9.5, "upper_mark_eV": -6.4}, "As 4p": {"electrons_per_atom": 1.2, "centre_eV": -5.1, "lower_mark_eV": -6.6, "upper_mark_eV": -2.6}, "O 2p": {"electrons_per_atom": 5.0, "centre_eV": -3.01, "lower_mark_eV": -6.6, "upper_mark_eV": -1.0}}, "shares_within_0.3_eV_of_the_valence_band_top_percent": {"O 2p": 56, "Tl 6s": 31, "Tl 6p": 6, "Cu 3d": 5, "As 4p": 1, "the rest": 2}, "shares_within_0.3_eV_of_the_conduction_band_bottom_percent": {"Cu 3d": 63, "O 2p": 28, "Tl 6p": 1, "As 4p": 1, "As 4s": 1, "the rest": 6}, "shares_of_the_highest_filled_state_percent": {"O 2p": 54, "Tl 6s": 36, "Tl 6p": 4, "Cu 3d": 3, "the rest": 2}, "shares_of_the_lowest_empty_state_percent": {"Cu 3d": 63, "O 2p": 27, "Tl 6p": 2, "As 4s": 1, "As 4p": 1, "the rest": 6}}, "ground_state": {"method": "r²SCAN+U", "program": "our DFT code", "energy_above_hull_meV_per_atom": 0, "magnetic_order": "antiferromagnetic"}, "notes_on_the_results": {"notes": ["The remaining notes are on the crystal's structure and ground state.", "The electrons with a U may settle in several states, and this is the lowest that a search found in this cell."]}, "run_times": {"this_property": ["Our DFT code, r²SCAN+U single point with density of states (28 atoms, 75 k-points, 363-point k-mesh for the density of states, spin-polarised): 5.3 min on 16 vCPUs (AMD EPYC)."]}}